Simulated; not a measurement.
{"series": "Guests put into the same voids of amorphous Mo₂C, in which only the guest changes", "guest": "V", "host": "amorphous Mo₂C", "what": "One extra V atom, put in turn into each cell's roomiest void and the roomiest that lies 4.5 Å or more from that, and the lowest way that was found out of the place in which it comes to rest. That can be the site of a host atom, which it has pushed away. These are single hops, often uphill or with neighbours moving too, and not a path across the film.", "method": "Plane-wave PAW DFT in our DFT code, in neutral cells at the host's own lattice, with a Gaussian smearing of 0.1 eV and no vibrational terms. r²SCAN relaxed the atoms to about 0.025 eV/Å, and ran climbing-image elastic bands to 0.06, at the one k-point (¼, ¼, ¼) and without the program's default test that a top has only one unstable direction. Its energies are single points with a search for lower electronic states, on a shifted 2×2×2 mesh, with a smooth cutoff centred on 510 eV, and are extrapolated to no smearing. PBEsol and RPBE have the same structures, scaled to the host's volume in that functional, with no relaxation or search of their own, so a very low barrier can come out negative. They start from r²SCAN's state, or for a foreign guest from V to Ni afresh, with a moment on it.", "search": "The learned potential PET-MAD-S 1.6 let the guest fall, up to six times, to any lower state that it found within 2 Å or behind a barrier under 0.3 eV. It then pulled it in up to 16 directions until it rested in a well 2 Å or more away, and relaxed up to six of those paths. r²SCAN ran up to four of the lowest. From r²SCAN's start, another learned potential then made bands to up to 32 points around the guest, and r²SCAN ran up to three of the lowest. Where r²SCAN met a lower start, both searches proposed again from there, for up to six rounds in all. r²SCAN's lowest band from the last start that moves the guest 1.8 Å or more is given, with any that ends in a well preferred. In 3 of the voids a like guest's result pointed to a much lower path or site, so its path, or its whole structure with this guest in its place, was tried too, with more rounds from any lower start. ", "definitions": "The solution energy is the cell's with the guest, less the host's and that of an atom of the guest's element. Where the host relaxed to a lower state once the guest was taken out, that state is the reference (host_settled_by_eV). The barrier is the path's top over its start, and the top over the element is the sum of those two. Any settling of the glass along the path counts in its top and end. An element's reference is its crystal, relaxed in each functional: body-centred cubic V. A rate is (kT/h) exp(−barrier/kT), with that prefactor assumed, for a guest that is already at the start. It ignores the hop back, and so is no rate of diffusion. Neighbours lie within 0.45 Å of the sum of the two covalent radii. Charges and volumes are Bader's, and are null where the program warned of unstable basins at or beside the guest, and for Be, whose charges proved erratic. Moments are Hirshfeld's, and in a host that is otherwise no magnet a small one on the cell alone may be an artefact. atoms_near lists those within 3.6 Å of the guest, by their x, y and z from it in Å. band is at the one k-point, and gives each image's distance of the guest from its start in Å, and its energy in eV. Of the other bands, an unfinished one was usually stopped as too high, so its top is no saddle, and one to no well ends under 0.05 eV below its top. band's_warnings are the program's own codes. estimated_change_at_a_relaxed_volume_eV comes from the pressures and the bulk modulus, and isn't included in any value.", "lab_check": "This missed its check. It rests on three loose measurements of Cu's activation energy, with a mark of 25% on average. The last probably includes the energy of solution, and our mean top over the element is 58% under it. We found no value that we could use for amorphous Ta–N, Ta–Si–N, Ti–Si–N, W–N or a carbide. In 32 scored cases in metallic glasses the same barrier was on average 53% off, and too low in all. So these single hops' barriers and rates shouldn't be taken for those of long-range diffusion. No solution energy was checked.", "known_errors": "Sites differ, so in nitrides and carbides a case's mean solution energy has a standard error of about 0.24 eV (34% of its typical size), and its mean barrier one of 0.23 eV (18%). In other hosts those are 0.16 eV (26%) and 0.18 eV (16%). A missed path leaves a barrier too high, and a missed site leaves a solution energy too high and usually its barrier too low. A settling of the glass that no run exposed counts as binding, and leaves a solution energy too low. The later rounds of the search lowered the first round's top by over 0.1 eV in 161 of 791 voids. In 5% of hops the motion across the top is chiefly the host's, so the barrier of the guest's own step may differ. In 15 cases, a search twice as hard from another seed moved 90 solution energies by a mean of 0.24 eV (31% of their mean size): 22 down and 14 up by over 0.1 eV, and at worst by 2.0. It moved 88 barriers by a mean of 0.29 eV (22% of their mean size): 22 down and 24 up by over 0.1 eV, and at worst by 2.5. It moved those 15 cases' mean barriers by a mean of 0.16 eV (12% of their mean size). Going from the one k-point to the mesh moved 1309 barriers of voids and vacancies by a mean of 0.05 eV (5% of their mean size), and a 3×3×3 mesh then moved 16 voids' barriers by a mean of 0.02 eV (1% of their mean size). VASP's r²SCAN, on the same structures, differed from 23 barriers by a mean of 0.005 eV (0.5% of their mean size). The test of a top's order left 13 voids' barriers unchanged, 12 of them in metallic glasses. Three more, in trial cells of nitrides, gave no comparison, as the repeat found a lower start. No larger cell was tried.", "the_host": {"cells": "3 periodic cells with no surface, chosen from four or five for a low energy and no strong Bragg peak, though so small a cell can be partly ordered or demixed. Learned potentials quenched them from the melt (NEP89, under 1 GPa, at about 40 and 200 K/ps). The learned PET-MAD-S 1.6 annealed each briefly and kept whichever of 470 or more local disturbances, swaps of unlike atoms among them, lowered it, and r²SCAN relaxed it to about zero stress. Such a glass can still settle further, and a deposited film can be more porous, less pure or crystalline.", "atoms_in_a_cell": {"C": 36, "Mo": 72}, "in_r²SCAN_without_spin": {"density_g_cm3": 9.02, "one_cell's_rough_bulk_modulus_GPa": 280, "states_at_the_Fermi_level_per_eV_and_atom": 0.53, "mean_Bader_charges_e": {"C": -1.48, "Mo": 0.74}}}, "over_the_voids": {"solution_energy_eV": {"count": 6, "mean": {"r²SCAN": -0.08, "PBEsol": -0.14, "RPBE": -0.03}, "r²SCAN's_range": [-0.9, 1.11], "r²SCAN's_standard_error": 0.31, "methods'_agreement_beyond_0.05_eV": {"on_each_member's_sign": {"agree": 4, "disagree": 0, "too_close_to_tell": 2}, "on_each_pair's_order": {"agree": 13, "disagree": 0, "too_close_to_tell": 2}}}, "barrier_eV": {"count": 6, "mean": {"r²SCAN": 1.94, "PBEsol": 1.93, "RPBE": 1.88}, "r²SCAN's_range": [1.01, 2.83], "r²SCAN's_standard_error": 0.28, "methods'_agreement_beyond_0.05_eV": {"on_each_member's_sign": {"agree": 6, "disagree": 0}, "on_each_pair's_order": {"agree": 14, "disagree": 0, "too_close_to_tell": 1}}}, "top_over_the_element_eV": {"count": 6, "mean": {"r²SCAN": 1.85, "PBEsol": 1.8, "RPBE": 1.84}, "r²SCAN's_range": [2.28], "r²SCAN's_standard_error": 0.22, "methods'_agreement_beyond_0.05_eV": {"on_each_member's_sign": {"agree": 6, "disagree": 0}, "on_each_pair's_order": {"agree": 12, "disagree": 2, "too_close_to_tell": 1}}}}, "voids": [{"cell": 1, "doubts": ["Some of these results are doubtful; see the notes after them."], "solution_energy_eV": {"r²SCAN": -0.6, "PBEsol": -0.43, "RPBE": -0.44}, "end_over_start_eV": {"PBEsol": 0.62, "RPBE": 0.77}, "log10_of_the_hop's_rate_per_s": {"100 °C": {"r²SCAN": -6.5, "PBEsol": -4.2, "RPBE": -5.1, "spread": 2.3}, "400 °C": {"r²SCAN": 2.4, "PBEsol": 3.7, "RPBE": 3.2, "spread": 1.3}}, "in_r²SCAN": {"start's_distance_from_the_void_Å": 1.1, "at_the_start": {"neighbours": {"C": {"count": 2, "shortest_Å": 2.03, "mean_Å": 2.06}, "Mo": {"count": 9, "shortest_Å": 2.53, "mean_Å": 2.84}}, "charge_e": 0.87, "volume_Å³": 11.0, "moment_μB": 0.0, "atoms_near": "C -0.90 -1.52 -1.00; C -0.93 1.83 0.40; Mo 2.33 -0.20 -0.97; Mo -2.35 0.31 1.09; Mo -0.05 -0.48 -2.60; Mo 0.96 0.55 2.44; Mo -1.46 1.76 -1.64; Mo 1.16 2.56 0.32; Mo 0.94 -2.67 -0.45; Mo -1.95 -2.45 0.54; Mo -2.81 -0.88 -1.80; C 2.76 1.85 -1.07; Mo 2.79 -1.07 1.99"}, "host_atoms_displaced_over_1_Å_at_the_start": {"C": 1, "Mo": 2}, "rise_in_the_cell's_pressure_on_insertion_GPa": 2.79, "estimated_change_at_a_relaxed_volume_eV": {"solution_energy": -0.12, "barrier": 0.01}, "at_the_top": {"neighbours": {"C": {"count": 3, "shortest_Å": 2.18, "mean_Å": 2.32}, "Mo": {"count": 10, "shortest_Å": 2.26, "mean_Å": 2.85}}, "charge_e": 0.89, "volume_Å³": 10.0, "moment_μB": 0.0}, "moving_most_across_the_top": "C, 6.6 Å from the guest", "at_the_end": {"neighbours": {"C": {"count": 3, "shortest_Å": 2.14, "mean_Å": 2.16}, "Mo": {"count": 9, "shortest_Å": 2.27, "mean_Å": 2.69}}, "charge_e": 0.91, "volume_Å³": 9.2, "moment_μB": 0.0}, "jump_Å": 2.3, "neighbours_left_behind": 7, "other_atoms_that_moved_over_1_Å": ["C 1.7", "Mo 1.6"], "band": [[0.0, 0.0], [0.6, 0.64], [1.4, 1.03], [1.9, 0.93], [2.0, 1.06], [1.9, 1.53], [1.9], [1.9, 1.57], [1.9, 1.37], [2.1], [2.3, 0.83]], "other_bands'_tops_eV": ["4.23", "4.42 (unfinished)", "5.73 (unfinished)"], "moved_with_spin": false, "rise_in_the_cell's_pressure_from_start_to_top_GPa": -0.15}, "notes_on_the_results": {"doubts": ["The motion across the top is chiefly that of other atoms, so the barrier of the hopping atom's own step may differ."]}}, {"cell": 1, "solution_energy_eV": {"r²SCAN": -0.61, "PBEsol": -0.54, "RPBE": -0.43}, "barrier_eV": {"r²SCAN": 2.83, "PBEsol": 3.0, "RPBE": 2.66}, "top_over_the_element_eV": {"r²SCAN": 2.22, "PBEsol": 2.45, "RPBE": 2.23}, "end_over_start_eV": {"r²SCAN": 2.6, "PBEsol": 2.83, "RPBE": 2.46}, "log10_of_the_hop's_rate_per_s": {"100 °C": {"r²SCAN": -25.4, "PBEsol": -27.6, "RPBE": -23.1, "spread": 4.5}, "400 °C": {"r²SCAN": -8.1, "PBEsol": -9.3, "RPBE": -6.8, "spread": 2.5}}, "in_r²SCAN": {"start's_distance_from_the_void_Å": 0.7, "at_the_start": {"neighbours": {"C": {"count": 3, "shortest_Å": 2.12, "mean_Å": 2.28}, "Mo": {"count": 11, "shortest_Å": 2.43, "mean_Å": 2.82}}, "charge_e": 0.85, "volume_Å³": 9.7, "moment_μB": 0.0}, "host_atoms_displaced_over_1_Å_at_the_start": {}, "rise_in_the_cell's_pressure_on_insertion_GPa": 2.32, "estimated_change_at_a_relaxed_volume_eV": {"solution_energy": -0.08, "barrier": -0.13}, "at_the_top": {"neighbours": {"C": {"count": 3, "shortest_Å": 1.95, "mean_Å": 2.41}, "Mo": {"count": 10, "shortest_Å": 2.43, "mean_Å": 2.87}}, "charge_e": 0.82, "volume_Å³": 10.3, "moment_μB": 0.0}, "moving_most_across_the_top": "the guest", "at_the_end": {"neighbours": {"C": {"count": 2, "shortest_Å": 1.99, "mean_Å": 2.03}, "Mo": {"count": 9, "shortest_Å": 2.42, "mean_Å": 2.86}}, "charge_e": 0.87, "volume_Å³": 10.2, "moment_μB": 0.0}, "jump_Å": 2.12, "neighbours_left_behind": 7, "other_atoms_that_moved_over_1_Å": ["Mo 1.4", "C 1.0"], "band": [[0.0, 0.0], [0.0, 0.04], [0.0, 0.12], [0.1, 0.45], [0.5, 1.34], [0.9, 1.97], [1.1, 2.48], [1.4, 2.81], [1.8, 2.66], [2.1, 2.5]], "other_bands'_tops_eV": ["3.55", "3.88", "3.36 (unfinished)", "3.38 (unfinished)", "3.84 (unfinished)", "3.89 (unfinished)"], "moved_with_spin": false, "rise_in_the_cell's_pressure_from_start_to_top_GPa": 1.43}}, {"cell": 2, "solution_energy_eV": {"r²SCAN": 0.44, "PBEsol": 0.04, "RPBE": 0.3}, "barrier_eV": {"r²SCAN": 1.84, "PBEsol": 1.86, "RPBE": 1.74}, "top_over_the_element_eV": {"r²SCAN": 2.28, "PBEsol": 1.9, "RPBE": 2.05}, "end_over_start_eV": {"r²SCAN": 0.87, "PBEsol": 1.0, "RPBE": 0.87}, "log10_of_the_hop's_rate_per_s": {"100 °C": {"r²SCAN": -12.0, "PBEsol": -12.2, "RPBE": -10.6, "spread": 1.6}, "400 °C": {"r²SCAN": -0.6, "PBEsol": -0.7, "RPBE": 0.1, "spread": 0.8}}, "in_r²SCAN": {"start's_distance_from_the_void_Å": 1.5, "at_the_start": {"neighbours": {"C": {"count": 4, "shortest_Å": 2.12, "mean_Å": 2.24}, "Mo": {"count": 10, "shortest_Å": 2.43, "mean_Å": 2.78}}, "charge_e": 1.07, "volume_Å³": 9.0, "moment_μB": 0.0}, "host_atoms_displaced_over_1_Å_at_the_start": {"C": 1}, "rise_in_the_cell's_pressure_on_insertion_GPa": 2.08, "estimated_change_at_a_relaxed_volume_eV": {"solution_energy": -0.06, "barrier": -0.02}, "at_the_top": {"neighbours": {"C": {"count": 1, "shortest_Å": 2.29, "mean_Å": 2.29}, "Mo": {"count": 9, "shortest_Å": 2.35, "mean_Å": 2.78}}, "charge_e": 0.69, "volume_Å³": 10.7, "moment_μB": 0.0}, "moving_most_across_the_top": "the guest", "at_the_end": {"neighbours": {"C": {"count": 1, "shortest_Å": 2.0, "mean_Å": 2.0}, "Mo": {"count": 10, "shortest_Å": 2.34, "mean_Å": 2.81}}, "charge_e": 0.74, "volume_Å³": 10.8, "moment_μB": 0.0}, "jump_Å": 2.48, "neighbours_left_behind": 9, "other_atoms_that_moved_over_1_Å": [], "band": [[0.0, 0.0], [0.1, 0.2], [0.3, 0.61], [0.7, 1.27], [1.3, 1.87], [1.8, 1.61], [2.3, 1.17], [2.5, 0.9]], "other_bands'_tops_eV": ["1.91", "1.99", "1.99", "2.78 (unfinished)", "2.83 (unfinished)"], "moved_with_spin": false, "rise_in_the_cell's_pressure_from_start_to_top_GPa": 0.35}}, {"cell": 2, "solution_energy_eV": {"r²SCAN": 1.11, "PBEsol": 1.09}, "barrier_eV": {"r²SCAN": 1.01, "PBEsol": 1.01, "RPBE": 1.03}, "top_over_the_element_eV": {"r²SCAN": 2.11, "PBEsol": 2.1, "RPBE": 2.16}, "end_over_start_eV": {"r²SCAN": 0.61, "PBEsol": 0.67, "RPBE": 0.69}, "log10_of_the_hop's_rate_per_s": {"100 °C": {"r²SCAN": -0.7, "PBEsol": -0.8, "RPBE": -1.0, "spread": 0.3}, "400 °C": {"r²SCAN": 5.6, "PBEsol": 5.6, "RPBE": 5.4, "spread": 0.2}}, "in_r²SCAN": {"start's_distance_from_the_void_Å": 2.5, "at_the_start": {"neighbours": {"C": {"count": 3, "shortest_Å": 2.01, "mean_Å": 2.19}, "Mo": {"count": 10, "shortest_Å": 2.36, "mean_Å": 2.8}}, "charge_e": 1.01, "volume_Å³": 9.2, "moment_μB": 0.0}, "host_atoms_displaced_over_1_Å_at_the_start": {"Mo": 1}, "rise_in_the_cell's_pressure_on_insertion_GPa": 2.97, "estimated_change_at_a_relaxed_volume_eV": {"solution_energy": -0.13, "barrier": 0.01}, "at_the_top": {"neighbours": {"C": {"count": 3, "shortest_Å": 2.07}, "Mo": {"count": 9, "shortest_Å": 2.32, "mean_Å": 2.8}}, "charge_e": 0.94, "volume_Å³": 9.4, "moment_μB": 0.0}, "moving_most_across_the_top": "the guest", "at_the_end": {"neighbours": {"C": {"count": 3, "shortest_Å": 1.97, "mean_Å": 2.07}, "Mo": {"count": 8, "shortest_Å": 2.37, "mean_Å": 2.63}}, "charge_e": 0.88, "volume_Å³": 8.6, "moment_μB": 0.0}, "jump_Å": 2.2, "neighbours_left_behind": 7, "other_atoms_that_moved_over_1_Å": ["C 1.1"], "band": [[0.0, 0.0], [0.3, 0.25], [0.8, 0.96], [1.3], [1.7, 0.85], [2.0, 0.45], [2.2, 0.2], [2.4, 0.08], [2.4, 0.31], [2.3, 0.68], [2.2, 0.64]], "band's_warnings": ["neb_end_point"], "other_bands'_tops_eV": ["1.13", "1.13", "3.71 (unfinished)", "1.58 (unfinished)"], "moved_with_spin": false, "rise_in_the_cell's_pressure_from_start_to_top_GPa": -0.09}}, {"cell": 3, "solution_energy_eV": {"r²SCAN": -0.9, "PBEsol": -1.06, "RPBE": -0.79}, "barrier_eV": {"r²SCAN": 2.57, "PBEsol": 2.64, "RPBE": 2.51}, "top_over_the_element_eV": {"r²SCAN": 1.67, "PBEsol": 1.58, "RPBE": 1.71}, "end_over_start_eV": {"r²SCAN": 2.4, "PBEsol": 2.49, "RPBE": 2.37}, "log10_of_the_hop's_rate_per_s": {"100 °C": {"r²SCAN": -21.8, "PBEsol": -22.8, "RPBE": -21.0, "spread": 1.8}, "400 °C": {"r²SCAN": -6.1, "PBEsol": -6.6, "RPBE": -5.6, "spread": 1.0}}, "in_r²SCAN": {"start's_distance_from_the_void_Å": 0.2, "at_the_start": {"neighbours": {"C": {"count": 4, "shortest_Å": 1.99, "mean_Å": 2.07}, "Mo": {"count": 9, "shortest_Å": 2.53, "mean_Å": 2.75}}, "charge_e": 1.11, "volume_Å³": 8.4, "moment_μB": 0.0}, "host_atoms_displaced_over_1_Å_at_the_start": {}, "rise_in_the_cell's_pressure_on_insertion_GPa": 1.84, "estimated_change_at_a_relaxed_volume_eV": {"solution_energy": -0.05, "barrier": -0.04}, "at_the_top": {"neighbours": {"C": {"count": 3, "shortest_Å": 2.23, "mean_Å": 2.43}, "Mo": {"count": 8, "shortest_Å": 2.34, "mean_Å": 2.74}}, "charge_e": 0.83, "volume_Å³": 10.6, "moment_μB": 0.0}, "moving_most_across_the_top": "the guest", "at_the_end": {"neighbours": {"C": {"count": 3, "shortest_Å": 2.32, "mean_Å": 2.38}, "Mo": {"count": 9, "shortest_Å": 2.39, "mean_Å": 2.81}}, "charge_e": 0.82, "volume_Å³": 10.8, "moment_μB": 0.0}, "jump_Å": 2.39, "neighbours_left_behind": 7, "other_atoms_that_moved_over_1_Å": ["C 1.9"], "band": [[0.0, 0.0], [0.1, 0.47], [0.1, 1.67], [0.1, 0.93], [0.1, 0.47], [0.1, 0.47], [0.1, 0.77], [0.7, 1.51], [1.3, 2.26], [1.9, 2.51], [2.4, 2.39]], "other_bands'_tops_eV": ["3.30", "3.30", "2.84 (to no well)", "3.42 (unfinished)", "3.43 (unfinished)", "3.59 (unfinished)"], "moved_with_spin": false, "rise_in_the_cell's_pressure_from_start_to_top_GPa": 0.66}}, {"cell": 3, "solution_energy_eV": {"r²SCAN": 0.07, "PBEsol": 0.08, "RPBE": 0.03}, "barrier_eV": {"r²SCAN": 1.93, "PBEsol": 1.83, "RPBE": 1.99}, "top_over_the_element_eV": {"r²SCAN": 2.0, "PBEsol": 1.91, "RPBE": 2.02}, "end_over_start_eV": {"r²SCAN": 1.75, "PBEsol": 1.73, "RPBE": 1.81}, "log10_of_the_hop's_rate_per_s": {"100 °C": {"r²SCAN": -13.2, "PBEsol": -11.8, "RPBE": -14.0, "spread": 2.2}, "400 °C": {"r²SCAN": -1.3, "PBEsol": -0.5, "RPBE": -1.7, "spread": 1.2}}, "in_r²SCAN": {"start's_distance_from_the_void_Å": 1.1, "at_the_start": {"neighbours": {"C": {"count": 3, "shortest_Å": 1.99, "mean_Å": 2.13}, "Mo": {"count": 10, "shortest_Å": 2.51, "mean_Å": 2.86}}, "charge_e": 0.99, "volume_Å³": 9.9, "moment_μB": 0.0, "atoms_near": "C 1.57 1.20 -0.22; C 1.42 -1.44 -0.12; C -1.25 -1.22 1.61; Mo -0.13 0.78 2.39; Mo -1.97 -1.58 -0.46; Mo -2.01 1.65 -0.50; Mo 2.09 -0.38 -1.77; Mo 0.58 -2.36 1.46; Mo 0.75 1.87 -2.13; Mo 2.74 -0.11 1.07; Mo 0.26 -2.59 -1.61; Mo -0.50 -0.13 -3.10; Mo 0.62 3.09 0.24; C 1.96 1.09 2.71"}, "host_atoms_displaced_over_1_Å_at_the_start": {"Mo": 2}, "rise_in_the_cell's_pressure_on_insertion_GPa": 3.56, "estimated_change_at_a_relaxed_volume_eV": {"solution_energy": -0.18, "barrier": 0.09}, "at_the_top": {"neighbours": {"C": {"count": 2, "shortest_Å": 1.98, "mean_Å": 2.04}, "Mo": {"count": 9, "shortest_Å": 2.3, "mean_Å": 2.7}}, "charge_e": 0.84, "volume_Å³": 9.5, "moment_μB": 0.0, "atoms_near": "C -0.77 -0.20 1.81; C -1.34 0.00 -1.62; Mo 0.83 -1.93 -0.93; Mo 0.93 2.23 0.24; Mo -2.53 -0.54 0.36; Mo 1.10 0.74 -2.33; Mo -1.42 2.06 -1.24; Mo -0.26 -2.16 1.77; Mo 1.37 0.14 2.45; Mo -0.97 1.80 1.98; Mo 3.00 0.07 0.08; C 0.72 2.87 -1.73; C 1.11 2.20 2.49; C 2.87 -1.53 -1.40; C -1.09 -2.80 -1.88"}, "moving_most_across_the_top": "C, 2.1 Å from the guest", "at_the_end": {"neighbours": {"C": {"count": 2, "shortest_Å": 1.98, "mean_Å": 2.01}, "Mo": {"count": 9, "shortest_Å": 2.32, "mean_Å": 2.69}}, "charge_e": 0.82, "volume_Å³": 9.6, "moment_μB": 0.0}, "jump_Å": 3.0, "neighbours_left_behind": 9, "other_atoms_that_moved_over_1_Å": ["C 1.1"], "band": [[0.0, 0.0], [0.1, 0.48], [0.3, 0.76], [0.9, 1.05], [1.2, 0.49], [1.4, 0.33], [1.6, 0.77], [2.0, 1.55], [2.5, 1.7], [3.0], [3.0, 1.95]], "other_bands'_tops_eV": ["2.39", "2.46", "2.51 (unfinished)", "2.58 (unfinished)", "2.77 (unfinished)", "2.87 (unfinished)", "2.97 (unfinished)", "3.05 (unfinished)"], "moved_with_spin": false, "rise_in_the_cell's_pressure_from_start_to_top_GPa": -1.03}}], "run_times": ["a search for paths on the learned potential PET-MAD-S 1.6 (109 atoms): 2,961 s on 16 vCPUs (Intel Xeon).", "r²SCAN relaxations and elastic bands in our DFT code, for a guest in a void, 26 runs (109 atoms): 19 to 123 s each on one H100.", "searches for saddles and their ends with a learned potential, and not DFT, 11 runs (109 atoms): 38 to 133 s each on one shared H100.", "a search for paths on the learned potential PET-MAD-S 1.6, 5 runs (109 atoms): 1,654 to 3,815 s each on 4 vCPUs (AMD EPYC, AMD EPYC 9755, Intel Xeon).", "searches for lower electronic states, and single points in r²SCAN, PBEsol and RPBE, in our DFT code, 8 runs (108 to 109 atoms): 29 to 106 s each on one H100.", "r²SCAN relaxation of an element's crystal in our DFT code (1 atoms): 10 s on 8 vCPUs (AMD EPYC).", "PBEsol relaxation of an element's crystal in our DFT code (1 atoms): 8 s on 8 vCPUs (AMD EPYC).", "RPBE relaxation of an element's crystal in our DFT code (1 atoms): 8 s on 8 vCPUs (AMD EPYC).", "searches for lower electronic states, and single points in r²SCAN, PBEsol and RPBE, in our DFT code (108 atoms): 27 s on one H200."]}